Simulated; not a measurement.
{"formula": "TeSe3O9", "space_group": "Cc", "property": "Seebeck coefficient against doping and temperature", "of": {"carriers": "holes"}, "method": {"name": "Boltzmann equation at a constant relaxation time, on r²SCAN's bands with spin–orbit coupling", "program": "The DFT code and BoltzTraP2 26.3.1", "known_error": "In our only tests with gaps over 1 eV in r²SCAN, on three oxides and TiCoSb, whose gaps reach 2.2 eV, it fell short of all 14 measured coefficients, typically by a third."}, "notes": ["BoltzTraP2 interpolated the bands from 63 k-points that symmetry leaves distinct, and misses further points near the edges by about 1 meV.", "Each mass is that of one parabolic band with as many holes and the same conductivity or Seebeck coefficient.", "The values without an axis are for grains of all orientations side by side. In so low a symmetry the axes are the conductivity's principal ones, which are found anew at each doping and temperature.", "While one sign of carrier conducts, the coefficient depends on how the relaxation time changes with energy, and not on its length. The second set of values has scattering in proportion to the density of states, which in doped crystals missed measurements by more, nearly always falling short, and sometimes had the wrong sign.", "Doping only moves the Fermi level in the static crystal's bands, which is crude at 10²¹ per cm³. Phonon drag and polarons are left out, and whether the crystal can be so doped or so heated isn't calculated.", "The remaining notes are on the crystal's structure and ground state.", "The gap in r²SCAN is typically 20 to 30% too narrow, by our tests."], "caution": "Some of these results are doubtful; see the notes after them.", "values": {"net_doping_per_cm3": [1e+18, 1e+19, 1e+20, 1e+21], "seebeck_coefficient_microvolt_per_K": {"300 K": [757, 559, 360, 158], "600 K": [788, 590, 391, 188], "900 K": [815, 617, 418, 218]}, "seebeck_coefficient_with_scattering_by_density_of_states_microvolt_per_K": {"300 K": [723, 524, 327, 137], "600 K": [786, 588, 389, 191], "900 K": [832, 634, 436, 240]}, "seebeck_coefficient_by_axis_microvolt_per_K": {"best conducting": {"300 K": [756, 557, 358, 153], "600 K": [778, 580, 380, 175], "900 K": [792, 594, 395, 191]}, "second": {"300 K": [745, 547, 349, 184], "600 K": [822, 623, 425, 225], "900 K": [876, 678, 480, 285]}, "third": {"300 K": [776, 578, 380, 156], "600 K": [790, 592, 393, 192], "900 K": [812, 614, 415, 214]}}, "conductivity_over_relaxation_time_1e18_per_ohm_m_s": {"300 K": [0.0016, 0.015, 0.15, 1.3], "600 K": [0.00083, 0.0083, 0.082, 0.73], "900 K": [0.00058, 0.0058, 0.058, 0.53]}, "conductivity_over_relaxation_time_by_axis_1e18_per_ohm_m_s": {"best conducting": {"300 K": [0.0032, 0.032, 0.31, 2.7], "600 K": [0.0016, 0.016, 0.16, 1.4], "900 K": [0.0011, 0.011, 0.1, 0.94]}, "second": {"300 K": [0.00076, 0.0076, 0.074, 0.64], "600 K": [0.00047, 0.0047, 0.047, 0.44], "900 K": [0.00041, 0.0041, 0.041, 0.4]}, "third": {"300 K": [0.00072, 0.0072, 0.071, 0.6], "600 K": [0.0004, 0.004, 0.039, 0.35], "900 K": [0.00028, 0.0028, 0.028, 0.25]}}, "fermi_level_below_the_valence_band_top_eV": {"300 K": [-0.18, -0.12, -0.06, 0.0], "600 K": [-0.41, -0.29, -0.17, -0.05], "900 K": [-0.65, -0.47, -0.29, -0.11]}, "conductivity_mass_in_electron_masses": {"300 K": [18, 18, 18, 21], "600 K": [34, 34, 34, 38], "900 K": [48, 48, 49, 53]}, "seebeck_mass_in_electron_masses": {"300 K": [7.7, 7.7, 7.6, 6.6], "600 K": [4.9, 4.9, 4.8, 4.3], "900 K": [4.0, 4.0, 4.0, 3.7]}, "highest_power_factor_over_relaxation_time_1e10_W_per_m_K2_s": {"300 K": 3.5, "600 K": 2.6, "900 K": 2.5}, "doping_at_that_power_factor_per_cm3": {"300 K": 7e+20, "600 K": 8e+20, "900 K": 1e+21}, "seebeck_coefficient_at_that_power_factor_microvolt_per_K": {"300 K": 196, "600 K": 205, "900 K": 218}, "gap_of_these_bands_eV": 2.69}, "structure": {"cell": {"a": 12.935, "b": 8.326, "c": 10.275, "beta": 135.71}, "sites": [["Te", "4a", 0, -0.0566, 0], ["Se", "4a", 0.074, 0.2531, 0.8427], ["Se", "4a", 0.1565, 0.2922, 0.2462], ["Se", "4a", 0.3238, 0.1433, 0.6599], ["O", "4a", 0.0299, 0.4193, 0.1717], ["O", "4a", 0.0587, 0.1014, 0.1817], ["O", "4a", 0.1019, 0.0631, 0.9497], ["O", "4a", 0.2004, 0.1573, 0.6852], ["O", "4a", 0.2494, 0.2951, 0.4947], ["O", "4a", 0.3125, 0.4926, 0.3046], ["O", "4a", 0.4665, 0.2447, 0.857], ["O", "4a", 0.4593, 0.1585, 0.3363], ["O", "4a", 0.451, 0.308, 0.1063]], "relaxed_in": "r²SCAN", "starting_structure": "a calculated one from the Alexandria database"}, "ground_state": {"method": "r²SCAN", "program": "dft", "energy_above_hull_meV_per_atom": 96, "magnetic_order": "none"}, "notes_on_the_results": {"notes": ["The holes are so heavy that they may hop rather than move in bands, which the calculation assumes.", "The bands have a gap of 2.69 eV, against a gap of 2.68 eV without spin–orbit coupling.", "Within 0.3 eV of their top, the valence bands have maxima at the zone-boundary point k = (1, 0, −1) (one valley), at Γ (one valley, 0.05 eV lower) and at Γ (one valley, 0.27 eV lower). Here k is in the reciprocal axes of the conventional cell. Valleys with a barrier of under 15 meV between them count as one.", "The highest power factor is sought among the dopings of 10¹⁷ to 10²¹ per cm³ that give the coefficient the carriers' own sign, and leave the Fermi level within 0.5 eV of the gap. At 900 K it is still rising at one of those limits.", "The remaining notes are on the crystal's structure and ground state.", "The crystal's relaxation moved far from the starting structure."]}, "run_times": {"this_property": ["r²SCAN+SOC single point with band energies, 2 runs (26 atoms, 3×3×3 k-mesh): 80 s (bands at 33 k-points) and 1.9 min (bands at 70 k-points) on 16 vCPUs (Intel Xeon).", "BoltzTraP2, band interpolation and Boltzmann transport (26 atoms, 32 bands, 63 irreducible k-points): 6 s on 4 vCPUs (AMD EPYC).", "BoltzTraP2, band interpolation and search for valleys (26 atoms, 32 bands, 63 irreducible k-points): 2 s on 4 vCPUs (AMD EPYC).", "Together these used 53 vCPU-minutes."]}}